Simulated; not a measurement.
{"formula": "SrY2Si3O10", "space_group": "P2_1/m", "property": "vacancy", "of": {"defect": "Si vacancy", "site": ["Si", "4f", 0.3005, 0.5596, 0.7028], "charge": 0}, "method": {"name": "r²SCAN supercell, relaxed in a fixed cell", "program": "dft", "known_error": "In 25 pure metals the vacancy's energy was 0.3 eV from the measured one on average and up to 1.1 eV off, and five vacancies other than O's in compounds with a gap were 0.2 to 1.1 eV too low; no alloy or metallic compound was checked, and of magnetic compounds only two oxides, whose O vacancies were 0.3 and 0.9 eV too high."}, "notes": ["It is in a supercell of 128 atoms that repeats every 11.1 Å.", "In the compound the chemical potential of Si is at most its element's, and wherever it is lower, the vacancy costs less by as much.", "Only the neutral defect was calculated, though in a crystal with a gap a charged one may cost less.", "An element's sites are numbered in the order in which the structure lists them.", "The remaining notes are on the crystal's structure and ground state.", "The gap in r²SCAN is typically 20 to 30% too narrow, by our tests."], "caution": "Some of these results are doubtful; see the notes after them.", "structure": {"cell": {"a": 5.432, "b": 11.851, "c": 6.819, "beta": 105.75}, "sites": [["Sr", "2e", 0.2293, 0.25, 0.5149], ["Y", "4f", 0.171, 0.5967, 0.184], ["Si", "2e", 0.4092, 0.25, 0.0275], ["Si", "4f", 0.3005, 0.5596, 0.7028], ["O", "2e", 0.1203, 0.25, 0.878], ["O", "2e", 0.6171, 0.25, 0.8968], ["O", "4f", 0.1156, 0.5465, 0.8548], ["O", "4f", 0.1476, 0.6243, 0.4987], ["O", "4f", 0.4213, 0.0605, 0.6696], ["O", "4f", 0.4465, 0.1396, 0.1791]], "relaxed_in": "r²SCAN", "starting_structure": "a guess, made by putting other elements into a known structure and scaling its cell"}, "values": {"formation_energy_with_its_atom_put_in_its_element_eV": 12.26, "element_as": "Si (space group Fd-3m)", "change_of_net_moment_muB": 0.0}, "ground_state": {"method": "r²SCAN", "program": "dft", "energy_above_hull_meV_per_atom": 9, "magnetic_order": "none"}, "notes_on_the_results": {"notes": ["Of the sites that DFT relaxed, the cheapest is Si2. With no atom moved, it would take 18.79 eV in a run without spin, and perhaps far less with spin.", "Relaxing moves the nearest atoms: 4 O by between 0.86 Å inwards and 0.37 Å outwards. That counts only the distance from the site, and the whole move is up to 1.32 Å. The distances that shorten by 0.4 Å or more, to under 3.6 Å, are 1 O–Y from 3.18 to 2.27 Å, 1 O–Y from 3.64 to 2.74 Å, 2 O–O from 2.69 to 1.45 Å, 1 O–Sr from 3.62 to 2.92 Å, 1 O–Y from 4.07 to 2.87 Å, 1 O–Y from 4.57 to 3.22 Å and 8 more, which may include new bonds. One further Y atom moves by 0.8 Å.", "The crystal's gap in r²SCAN is 5.40 eV, and the vacancy leaves 2.0 electrons in it, about 1.3 eV above the valence band, and 2.0 empty states in it, about 5.0 eV above the valence band.", "A learned potential (PET-OMat) gave DFT its first guess. It also pushed the atoms around this vacancy to look for other minima, and the lowest that it reached in that way led DFT to the form that counts. Such a search can miss a still lower one. Ten further starting structures for DFT, on one of the sites, had a new bond or two between the vacancy's anions, or one anion moved into the empty site. Those gave no clearly lower form. Also relaxed: Si2 from its first guess, 0.04 eV higher (its largest move is O's 1.51 Å, its shortest new contact is O–O at 1.44 Å and its highest filled level lies about 1.1 eV above the valence band); Si2 from a starting structure with bonded anions, 1.27 eV higher (its largest move is O's 1.51 Å, its shortest new contact is O–O at 1.38 Å and its highest filled level lies about 0.9 eV above the valence band); Si2 from a starting structure with bonded anions, 1.40 eV higher (its largest move is O's 1.25 Å, its shortest new contact is O–O at 1.47 Å and its highest filled level lies about 1.2 eV above the valence band); Si2 from a starting structure with an anion in the empty site, 1.84 eV higher. A further site was relaxed only with that potential, which puts Si1 higher, though it can misrank them.", "The remaining notes are on the crystal's structure and ground state.", "The crystal lies 9 meV per atom above another structure of this formula, a measured one (COD 9016530) in space group P-1."]}, "run_times": {"this_property": ["The learned potential PET-OMat, relaxations of a supercell with a vacancy (127 atoms, 2 defect positions): 7.3 min on 16 vCPUs (AMD EPYC).", "r²SCAN relaxation in a fixed cell, 14 runs (4 k-points): from 51 s (128 atoms, 8 steps) to 5.3 min (127 atoms, 16 steps) on 16 vCPUs, summing to 32 min.", "r²SCAN single point, 31 runs: from 19 s (32 atoms, 48 k-points) to 3.2 min (128 atoms, 12 k-points) on 16 vCPUs, summing to 36 min.", "r²SCAN single point (32 atoms, 16 k-points): 23 s on 4 vCPUs (Intel Xeon).", "Together these used 20 vCPU-hours.", "Its runs, timed or not, include those on the perfect crystal, but not any shared ones behind its element's energy."]}}